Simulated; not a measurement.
{"formula": "C15H18N4O3", "space_group": "P2_1", "property": "spin–orbit splittings at the band edges", "method": {"name": "r²SCAN with spin–orbit coupling", "program": "dft", "known_error": "In our tests on 11 semiconductors with no atom heavier than tellurium, r²SCAN's split-off energies were typically 5% under the measured ones (in Carrier and Wei, arXiv:cond-mat/0403409), while its gaps are usually too narrow, and its spin splittings have had only one test against measurement (Sakano et al., arXiv:1205.3005)."}, "notes": ["The bands, and so the gap, were made self-consistent with spin–orbit coupling, with no atom moved.", "The remaining notes are on the crystal's structure and ground state.", "In a crystal of molecules, the gap in r²SCAN+rVV10 was typically 35 to 45% narrower than by G₀W₀ in our tests."], "values": {"r²SCAN_gap_without_the_coupling_eV": 3.4, "r²SCAN_gap_with_the_coupling_eV": 3.4, "valence_top_at": "Γ", "conduction_bottom_at": "Γ", "valence_spin_splitting_meV": 0, "valence_spin_splitting_coefficient_α_eV_Å": "under 0.05", "conduction_spin_splitting_meV": 0, "conduction_spin_splitting_coefficient_α_eV_Å": "under 0.05"}, "structure": {"cell": {"a": 7.496, "b": 9.212, "c": 10.155, "beta": 95.72}, "sites": [["C", "2a", 0.0058, 0, 0.0659], ["C", "2a", 0.049, 0.0584, 0.1914], ["C", "2a", 0.0607, 0.6642, 0.7595], ["C", "2a", 0.1426, 0.5504, 0.0137], ["C", "2a", 0.1815, 0.4999, 0.1542], ["C", "2a", 0.2115, 0.7121, 0.8396], ["C", "2a", 0.2396, 0.6296, 0.2405], ["C", "2a", 0.2522, 0.6583, 0.9685], ["C", "2a", 0.272, 0.083, 0.3747], ["C", "2a", 0.2511, 0.1897, 0.8872], ["C", "2a", 0.3024, 0.8642, 0.6671], ["C", "2a", 0.3005, 0.2915, 0.778], ["C", "2a", 0.4129, 0.7166, 0.0528], ["C", "2a", 0.4118, 0.1509, 0.9862], ["C", "2a", 0.4664, 0.238, 0.7164], ["H", "2a", 0.0287, 0.7092, 0.6618], ["H", "2a", 0.0634, 0.4488, 0.1887], ["H", "2a", 0.0935, 0.9189, 0.0293], ["H", "2a", 0.133, 0.7111, 0.2366], ["H", "2a", 0.1435, 0.2392, 0.9361], ["H", "2a", 0.1812, 0.0791, 0.4524], ["H", "2a", 0.1751, 0.9218, 0.6465], ["H", "2a", 0.1962, 0.0915, 0.8386], ["H", "2a", 0.2724, 0.5992, 0.3433], ["H", "2a", 0.2888, 0.4182, 0.1628], ["H", "2a", 0.2992, 0.1964, 0.3518], ["H", "2a", 0.3099, 0.7743, 0.5975], ["H", "2a", 0.327, 0.4014, 0.8179], ["H", "2a", 0.3965, 0.0283, 0.409], ["H", "2a", 0.4126, 0.9389, 0.6566], ["H", "2a", 0.3926, 0.1868, 0.0861], ["H", "2a", 0.4176, 0.8342, 0.037], ["H", "2a", 0.4289, 0.0333, 0.9897], ["O", "2a", 0.2006, 0.0065, 0.259], ["O", "2a", 0.326, 0.8146, 0.8009], ["O", "2a", 0.4725, 0.2357, 0.5959], ["N", "2a", 0.1286, 0.4423, 0.4893], ["N", "2a", 0.1451, 0.2948, 0.6786], ["N", "2a", 0.1496, 0.3737, 0.5825], ["N", "2a", 0.401, 0.6911, 0.1945]], "relaxed_in": "r²SCAN+rVV10", "starting_structure": "a measured one from the Crystallography Open Database"}, "ground_state": {"method": "r²SCAN+rVV10", "program": "dft", "energy_above_hull_meV_per_atom": 256, "magnetic_order": "none"}, "notes_on_the_results": {"notes": ["Without the coupling, neither edge is a threefold level that lies clear of the other bands, so no split-off energy is given.", "Spins at the valence edge: the band's two branches lie within 1 meV of each other. Near Γ they have no splitting that is linear in k, or one with a coefficient under 0.05 eV Å.", "Spins at the conduction edge: the band's two branches lie within 1 meV of each other. Near Γ they have no splitting that is linear in k, or one with a coefficient under 0.05 eV Å."]}, "run_times": {"this_property": ["r²SCAN single point, 2 runs (80 atoms): 12 s (18 k-points) and 39 s (60 k-points) on 16 vCPUs (Intel Xeon).", "r²SCAN single point with band energies, 2 runs (80 atoms, 18 k-points): 25 s (bands at 20 k-points) and 62 s (bands at 59 k-points) on 16 vCPUs (Intel Xeon).", "r²SCAN+SOC single point with band energies (80 atoms, 18 k-points, with a search for the band edges over many further k-points): 5.2 min on 16 vCPUs (Intel Xeon).", "Together these used 2.0 vCPU-hours."]}}